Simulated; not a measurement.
{"formula": "La2Ru5B4", "space_group": "Fmmm", "property": "electric field gradients and quadrupole couplings", "method": {"name": "r²SCAN", "program": "dft", "known_error": "In our tests on 74 crystals, 83 quadrupole couplings of various elements lay typically 10% from the measured ones, and within 25% four times in five, though small ones can be far off."}, "notes": ["The gradients are for atoms at rest. Vzz is the tensor's principal value of largest size. A coupling is the size of eQVzz/h, for the isotope's tabulated quadrupole moment Q (Stone, IAEA, INDC(NDS)-0833, 2021). A site's number counts its element's sites in the structure's order."], "caution": "Some of these results are doubtful; see the notes after them.", "values": {"sites": {"La": {"Vzz_1e21_V_per_m2": -22.1, "asymmetry": 0.82, "isotope": "139La", "quadrupole_coupling_size_MHz": 110, "highest_NQR_line_MHz": 21.9}, "Ru1": {"Vzz_1e21_V_per_m2": -8.78, "asymmetry": 0.98, "isotope": "101Ru", "quadrupole_coupling_size_MHz": 97.7, "highest_NQR_line_MHz": 25.9}, "Ru2": {"Vzz_1e21_V_per_m2": 8.6, "asymmetry": 0.13, "isotope": "101Ru", "quadrupole_coupling_size_MHz": 95.6, "highest_NQR_line_MHz": 28.6}, "Ru3": {"Vzz_1e21_V_per_m2": 15.6, "asymmetry": 0.39, "isotope": "101Ru", "quadrupole_coupling_size_MHz": 173, "highest_NQR_line_MHz": 50.5}, "B": {"Vzz_1e21_V_per_m2": 0.85, "asymmetry": 0.3, "Vzz_axis": "at 87° to its shortest bond (to Ru)", "isotope": "11B", "quadrupole_coupling_size_MHz": 0.835, "highest_NQR_line_MHz": 0.424}}}, "structure": {"cell": {"a": 5.577, "b": 9.801, "c": 11.568}, "sites": [["La", "8i", 0, 0, 0.3591], ["Ru", "4a", 0, 0, 0], ["Ru", "8e", 0.25, 0.25, 0], ["Ru", "8f", 0.25, 0.25, 0.25], ["B", "16m", 0, 0.1701, 0.1287]], "relaxed_in": "r²SCAN", "starting_structure": "a calculated one from the Alexandria database"}, "ground_state": {"method": "r²SCAN", "program": "dft", "energy_above_hull_meV_per_atom": 44, "magnetic_order": "none"}, "notes_on_the_results": {"notes": ["By Löwdin's projections, B's p orbital along the axis of Vzz holds 0.76 electrons, and the two across it 0.85 each on average. These counts move charge from anions to cations, so they compare only between sites with like neighbours, and to about 0.03 electron. In our tests an imbalance of under 0.2 electron followed the gradient poorly.", "At La, Ru1, Ru2 and Ru3, a coarser mesh of k-points may change the gradient by up to a quarter, or by 0.04 × 10²¹ V/m² where it is small.", "Where the asymmetry is near 1, Vzz's sign and axis say little."]}, "run_times": {"this_property": ["r²SCAN single point with electric field gradients, 2 runs (11 atoms): 6 s (640 k-points) and 16 s (1,372 k-points) on 16 vCPUs (AMD EPYC).", "r²SCAN single point (11 atoms, 640 k-points): 11 s on 16 vCPUs (AMD EPYC).", "Together these used 8.8 vCPU-minutes."]}}